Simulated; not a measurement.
{"film": "amorphous In–Ga–Zn oxide (In:Ga:Zn = 2:1:2)", "defect": "one added H", "method": "Plane-wave PAW DFT in VASP 6.6.1, with the potentials In_d, Ga_d_GW, Zn, O and H, at 450 eV, in a periodic amorphous cell of about 72 metal atoms, made self-consistent at the one k-point (¼, ¼, ¼). Each run begins with a rough one in PBEsol, which in a charged cell gives a BRMIX warning, as it starts from neutral atoms. Every run is a single point at a structure that r²SCAN relaxed in our DFT code, in a cell that a learned potential had quenched. A defect's structure is a minimum from a search about one site. It needn't be the lowest there, nor its charge the stable one. The cell has one defect for about 100 O, and a uniform background cancels any charge. Its O are matched to the perfect film's by the least movement, which also names any vacant site, and a distance from the defect is from the nearest of that site and its H. r²SCAN and LAK are meta-GGAs, and HSE06 is a screened hybrid. A shift is a core electron's binding energy, as XPS sees it, less its element's mean in the perfect cell. An initial-state shift has no hole, and is that of the depth of r²SCAN's 1s level, for the metals too. A shift with the hole comes from the cost in total energy of taking an electron from one atom's O 1s, In 3d, Ga 2p or Zn 2p shell and out of the cell, while the valence electrons relax, without spin, and the atoms and the other core electrons are held. That cost less the 1s level's depth is set against its mean over eight O, or two atoms of that metal, drawn at random from the perfect cell, and the difference is added to the initial-state shift. A defect's cell is aligned with the perfect one on the levels of the half of the atoms that lie furthest from the defect. The atoms described are any hydroxyl's O, the nearest metal to any H on metal and, where electrons are trapped, the nearby metal or pair of metals whose spheres gain most s electrons in r²SCAN. Beside an H, those must also match the metals that hold the electrons in our DFT code. If that leaves no O or no metal, the most changed one is added, which is that within 4 Å whose 1s level the defect moves most, up or down. In, Ga and Zn count as bonded to O within 2.65, 2.35 and 2.5 Å, and to H within 2.45, 2.2 and 2.25, and H to O within 1.3.", "film's_making": "The film is modelled by 7 cubic, periodic and stoichiometric cells of 161 atoms, with no surface and no hydrogen of their own. A learned potential cooled each from a melt, at 10 K/ps from 1,900 to 700 K, at no pressure. 1 more of this film's cells was dropped for beginning to crystallise. r²SCAN relaxed the cells to zero pressure, though a cube keeps a shear stress of about 1 GPa, and aged them: it put a vacancy (neutral, and +2) or a proton at each O, or a hydride beside each metal atom, relaxed, undid that and relaxed again, and kept any form that was over 0.04 eV lower with no O–O or metal–metal bond. A wider search can still find lower ones. A sputtered or ALD film isn't made so, and its structure may differ.", "known_errors": "An initial-state shift can have the wrong sign beside a defect: in our first 450 or so defects, r²SCAN's hole added 0.4 to 1.0 eV at a hydroxyl, and took 0.3 to 1.0 eV from a metal with trapped electrons, 0.2 ± 0.1 from a hydride's metal and 0.1 ± 0.2 from an O beside a vacancy. Beside a charged defect that was alone, with no free carriers, the shifts would be roughly 0.2 eV higher for each positive charge and lower for each negative one, which can be 100% of them, and that isn't added. The few drawn atoms leave the zero of the shifts with a hole unsure by about 0.04 eV, or 8% of a shift of 0.5 eV. In five defects' cells, a cutoff of 600 eV or four k-points moved r²SCAN's shifts by at most 0.01 eV, or 2% of their mean size. Between gases, such shifts were within about 5% of those of PySCF with all electrons, though each metal had only two or three gases. No larger cell was tried, and no second code has repeated a film.", "lab_check": "Against hydroxyls' measured O 1s shifts in eight crystalline hydroxides and oxyhydroxides, r²SCAN's were 14% (0.16 eV) off on average, mostly too small, which passes our bar of 25%. LAK's and HSE06's were 12% off. In amorphous InGaZnO₄, ZnGa₂O₄ and ZnAl₂O₄, seven separations of O 1s from a metal's line, less the same in that metal's own oxide, were 92% (0.23 eV) off in r²SCAN, which misses that bar, though the sources themselves scatter by 0.1 to 0.3 eV. The shifts of metal–metal bonds in GaSe and InSe had the right sign and were 33% too small, but are too few for a test. No shift at a vacancy or a hydride was checked.", "series": "XPS shifts: added H atoms in amorphous In–Ga–Zn oxide (In:Ga:Zn = 2:1:2)", "cell": {"name": "cell 3, site 116", "atoms_with_no_defect": "In28 Ga14 Zn28 O91", "side_Å": 12.62, "film's_density_g/cm³": 6.03}, "charge": "−1", "hydrogen_is": "a hydroxyl", "atoms_within_4_Å_of_the_defect_or_described_below,_by_their_numbers_in_this_cell,_xyz_in_Å": "H 161: 0.00 0.00 0.00; O 133: 0.50 -0.66 0.58; O 121: -0.78 0.75 -0.98; Zn 57: 2.14 -0.80 -0.37; Zn 59: -0.80 2.26 0.18; In 1: -2.38 -0.57 -0.71; O 144: -0.17 1.85 1.93; In 7: 0.47 -0.46 2.67; O 125: -1.16 -2.41 -1.22; In 21: -0.28 1.33 -2.96; O 82: 2.01 -1.34 -2.32; In 3: -0.14 -3.43 0.32; O 79: 1.40 2.29 -2.24; O 128: 2.25 -2.69 0.17; O 116: -1.23 -0.56 -3.24; O 135: 0.45 -2.65 2.37; In 25: 0.15 -2.19 -2.87; O 88: -1.55 -0.17 3.33; O 159: 3.64 0.42 -0.43; Zn 66: -1.93 1.57 2.76; O 153: 2.55 0.23 2.71; O 85: 2.51 2.90 0.80; O 120: -1.56 3.48 -0.98; Zn 42: 3.44 1.36 1.39; In 5: -3.43 -1.49 1.73", "about_this_form": ["Its H is bonded as at charge +1, and metals nearby trap the two further electrons. Except in Ga-rich films with no In, such forms nearly always lie over their site's form at +1 in HSE06, even with the Fermi level at the conduction edge.", "The film doesn't go back once this defect is undone, so its changes include a lasting rearrangement."], "atoms": [{"line": "O 1s of atom 133", "is": "a hydroxyl's O", "neighbours_(and_how_many_O_each_metal_has)": "Zn at 1.90 Å (4 O), In at 2.10 Å (6 O); H at 1.011 Å", "from_the_defect_Å": 1.01, "in_the_perfect_film": "Zn at 1.99 Å (4 O), In at 2.04 Å (5 O), In at 2.08 Å (6 O)", "moved_from_there_Å": 2.8, "initial-state_shift_in_r²SCAN_eV": -0.15, "of_which_the_change_from_the_perfect_film_eV": 0.24, "shift_with_the_hole_eV": {"r²SCAN": 0.34, "LAK": 0.43, "HSE06": 0.32}}, {"line": "In 3d of atom 5", "is": "a metal with a share of the trapped electrons", "neighbours": "O at 2.14, 2.18, 2.33 and 2.60 Å; nearest metal In at 2.81 Å", "from_the_defect_Å": 4.12, "in_the_perfect_film": "O at 2.04, 2.15, 2.15, 2.16 and 2.36 Å; nearest metal Ga at 3.31 Å", "moved_from_there_Å": 0.26, "s_electrons_gained_in_r²SCAN": 0.15, "initial-state_shift_in_r²SCAN_eV": 0.33, "of_which_the_change_from_the_perfect_film_eV": 0.14, "shift_with_the_hole_eV": {"r²SCAN": -0.18, "LAK": -0.18, "HSE06": -0.21}}, {"line": "In 3d of atom 1", "is": "a metal with a share of the trapped electrons", "neighbours": "O at 2.09, 2.15, 2.26 and 2.35 Å; nearest metal In at 2.81 Å", "from_the_defect_Å": 2.55, "in_the_perfect_film": "O at 2.08, 2.16, 2.19, 2.20, 2.20 and 2.31 Å; nearest metal Ga at 2.90 Å", "moved_from_there_Å": 0.48, "s_electrons_gained_in_r²SCAN": 0.11, "initial-state_shift_in_r²SCAN_eV": 0.04, "of_which_the_change_from_the_perfect_film_eV": 0.43, "shift_with_the_hole_eV": {"r²SCAN": -0.41, "LAK": -0.47, "HSE06": -0.45}}], "other_atoms_within_4_Å": {"columns": "the atom (and its neighbours), its distance from the defect in Å, its initial-state shift in r²SCAN, and the change in that from the perfect film, in eV", "rows": ["O 121 (In2Zn, was In2Zn2) 1.46 -0.44 -0.24", "Zn 57 (4 O) 2.31 0.05 -0.20", "Zn 59 (3 O, was 4 O) 2.40 0.59 0.49", "O 144 (InZn3) 2.68 0.09 0.19", "In 7 (6 O, was 5 O) 2.75 0.10 -0.25", "O 125 (In3Zn) 2.94 0.27 -0.23", "In 21 (5 O) 3.25 -0.23 -0.50", "O 82 (In2Zn2) 3.35 0.21 0.07", "In 3 (6 O) 3.45 0.29 -0.13", "O 79 (In3, was In3Zn) 3.50 -0.21 -0.36", "O 128 (In3Zn) 3.51 -0.22 -0.23", "O 116 (In2Ga, was In3Ga) 3.51 -0.07 -0.49", "O 135 (In4) 3.59 -0.14 -0.49", "In 25 (5 O) 3.61 -0.09 -0.17", "O 88 (In2Zn) 3.67 0.10 0.64", "O 159 (InZn3) 3.69 0.53 0.00", "Zn 66 (3 O, was 4 O) 3.72 0.71 1.17", "O 153 (InZn3) 3.73 0.40 -0.03", "O 85 (Zn3) 3.92 -0.58 -0.06", "O 120 (In2Zn) 3.94 -0.46 0.18", "Zn 42 (4 O) 3.95 -0.17 -0.01"]}, "initial-state_shifts_in_r²SCAN_of_the_cell's_90_O_other_than_a_hydroxyl's": {"mean_change_from_the_perfect_film_of_the_13_within_4_Å_eV": -0.08, "greatest_eV": {"here": 0.63, "at_the_same_sites_in_the_perfect_film": 0.59}, "number_over_+0.8_eV": {"here": 0, "at_the_same_sites_in_the_perfect_film": 0}}, "rough_addition_to_the_shifts_beside_the_defect_if_it_were_alone,_with_no_background_or_free_carriers,_as_a_point_charge_in_the_film's_calculated_static_permittivity_eV": -0.2, "mean_seconds_for_one_hole_on_16_vCPUs,_with_the_last_two_starting_from_r²SCAN's_orbitals": {"the start in PBEsol": 297, "r²SCAN": 473, "LAK": 625, "HSE06": 3415}, "run_times": ["r²SCAN ground state, with core levels and field gradients, in VASP, 2 runs (161 to 162 atoms): 564 to 609 s each on 16 vCPUs (AMD EPYC).", "single points with a core hole in r²SCAN, then LAK, then HSE06, in VASP, 3 runs (162 atoms): 4,560 to 5,016 s each on 16 vCPUs (AMD EPYC, Intel Xeon).", "LAK ground state, with core levels and field gradients, in VASP (162 atoms): 846 s on 16 vCPUs (Intel Xeon).", "HSE06 ground state, with core levels and field gradients, in VASP (162 atoms): 2,324 s on 16 vCPUs (AMD EPYC)."]}